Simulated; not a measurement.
{"formula": "Ho3CuSiSe7", "space_group": "P6_3", "property": "orbital make-up of the electronic states", "method": {"name": "r²SCAN, with Löwdin's projections of the states", "program": "our DFT code", "known_error": "In our tests on 61 crystals, our DFT code and VASP agreed within 0.05 eV on a centre and 1 point on a share nine times in ten, but another choice of orbitals often changes a share by 10 to 60% of itself, and typically moves a centre by 0.1 eV, or by 0.3 for an early metal's d and 0.7 for a metal's p."}, "notes": ["Our DFT code projects the states on free atoms' orbitals, made orthogonal by Löwdin's method, and our own script averages over energy, so counts and shares are approximate.", "A shell's centre is the mean energy of the middle 80% of its filled states, over all its element's atoms, and its marks are the means around their 10% and 90% points. Its count includes its share of the bonds, so a formally empty shell has one too.", "Energies are from the valence-band top, and states are counted down to −12 eV, or −17 for Ho 5d, Si 3p and Se 4p. A shell may have gaps between its marks, so its centre is a mean and needn't be a level. Weight in a distant band can pull a mark far out, and the centre too.", "The shares of the highest filled and the lowest empty state are means over any states that are degenerate with them. Those within 0.3 eV can differ, since a flatter band nearby can outweigh that state.", "The rest of the states lies in shells that aren't named, such as most elements' outer s, or in no orbital, as between the atoms. Most metals' empty p shells aren't projected on, so their neighbours' counts and shares take in part of that weight.", "The d shell of Ho is wide enough to take in part of the neighbours' states, so its weight in the filled states can be too high.", "These states are calculated without spin–orbit coupling, which would split Se 4p.", "The remaining notes are on the crystal's structure and ground state.", "Ho is calculated as trivalent, with its 4f electrons held in the core, so their moment and levels are left out. Its PAW file is pslibrary's, regenerated with an added f projector that was set by agreement with VASP.", "r²SCAN puts Cu's and Ag's filled d levels too high, so such a compound's gap is typically 0.6 to 1.1 eV too narrow, and can close."], "values": {"filled_shells": {"Ho 5d": {"electrons_per_atom": 1.8, "centre_eV": null, "lower_mark_eV": null, "upper_mark_eV": -0.9}, "Cu 3d": {"electrons_per_atom": 9.7, "centre_eV": -1.82, "lower_mark_eV": -3.3, "upper_mark_eV": -0.6}, "Si 3p": {"electrons_per_atom": 2.3, "centre_eV": null, "lower_mark_eV": null, "upper_mark_eV": -2.4}, "Se 4p": {"electrons_per_atom": 4.6, "centre_eV": -2.7, "lower_mark_eV": -4.9, "upper_mark_eV": -0.8}}, "shares_within_0.3_eV_of_the_valence_band_top_percent": {"Se 4p": 65, "Cu 3d": 24, "Ho 5d": 8, "the rest": 3}, "shares_within_0.3_eV_of_the_conduction_band_bottom_percent": {"Ho 5d": 72, "Se 4p": 8, "Si 3p": 2, "the rest": 18}, "shares_of_the_highest_filled_state_percent": {"Se 4p": 70, "Cu 3d": 22, "Ho 5d": 5, "Si 3p": 1, "the rest": 3}, "shares_of_the_lowest_empty_state_percent": {"Ho 5d": 79, "Se 4p": 4, "Si 3p": 3, "the rest": 14}}, "structure": {"cell": {"a": 10.226, "c": 6.039}, "sites": [["Ho", "6c", 0.1373, 0.357, 0], ["Cu", "2a", 0, 0, 0.4378], ["Si", "2b", "1/3", "2/3", 0.5903], ["Se", "2b", "1/3", "2/3", 0.2162], ["Se", "6c", 0.0996, 0.5762, 0.7439], ["Se", "6c", 0.1034, 0.2617, 0.4575]], "relaxed_in": "r²SCAN", "starting_structure": "a calculated one from the Materials Project"}, "ground_state": {"method": "r²SCAN", "program": "our DFT code", "energy_above_hull_meV_per_atom": 8, "magnetic_order_without_4f_moments": "none"}, "notes_on_the_results": {"notes": ["Part of Ho 5d lies far down, among the s bands, which pull its lower mark down to −11.6 eV, and can pull its centre too, which comes out at −3.45 eV, so neither is given as a value.", "Part of Si 3p lies far down, among the s bands, which pull its lower mark down to −13.1 eV, and can pull its centre too, which comes out at −6.41 eV, so neither is given as a value."]}, "run_times": {"this_property": ["Our DFT code, r²SCAN single point with density of states (24 atoms, 36 k-points, 441-point k-mesh for the density of states): 98 s on 16 vCPUs (AMD EPYC)."]}}